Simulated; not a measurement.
{"formula": "ThTi2O6", "space_group": "C2/m", "property": "band gap under pressure", "method": {"name": "r²SCAN, from cells of slightly less and more volume with the shape and atoms relaxed, at 0 K", "program": "dft", "known_error": "In our tests of r²SCAN on nine mostly stiff crystals without moments, the gap's dE/d ln V was on average 1.0 eV from the measured one and its dE/dP 7 meV per GPa, though a soft crystal's error per GPa can be many times that."}, "notes": ["The slopes leave out spin–orbit coupling, which can change them.", "The remaining notes are on the crystal's structure and ground state.", "In a wide-gap oxide of Ti, V, Nb, Ta, Mo or W, the gap in r²SCAN is typically 0 to 15% below the measured edge of absorption, by our tests."], "caution": "Some of these results are doubtful; see the notes after them.", "values": {"gap_slope_with_pressure_meV_per_GPa": 6.2, "gap_slope_with_log_volume_eV": -0.99, "least_direct_gap_slope_with_log_volume_eV": -1.54, "hydrostatic_bulk_modulus_GPa": 161}, "structure": {"cell": {"a": 9.852, "b": 3.823, "c": 7.05, "beta": 119.07}, "sites": [["Th", "2a", 0, 0, 0], ["Ti", "4i", 0.1765, 0, 0.6062], ["O", "4i", 0.0237, 0, 0.6879], ["O", "4i", 0.2791, 0, 0.4056], ["O", "4i", 0.3439, 0, 0.8899]], "relaxed_in": "r²SCAN", "starting_structure": "a measured one from the Crystallography Open Database"}, "ground_state": {"method": "r²SCAN", "program": "dft", "energy_above_hull_meV_per_atom": 0, "band_gap_eV": 3.44, "band_gap_with_spin_orbit_eV": 3.38, "magnetic_order": "none"}, "notes_on_the_results": {"notes": ["With 2% less and more volume (steps of 0.02 in ln V), and the shape and atoms relaxed, the pressure changes by +3.32 and −3.11 GPa, which is a bulk modulus of 161 GPa. Each 1% of volume changes a by 0.34%, b by 0.27% and c by 0.36%, and the angles too.", "The r²SCAN gap changes by +18 meV when squeezed and by −22 meV when stretched, so dE/d ln V is −0.99 eV and dE/dP is 6.2 meV per GPa.", "The least direct gap changes by +29 meV when squeezed and by −33 meV when stretched, so its dE/d ln V is −1.54 eV and its dE/dP is 9.6 meV per GPa.", "A slope of under 1 eV in the volume is within the method's error, so even its sign is unsure."]}, "run_times": {"this_property": ["r²SCAN relaxation in a fixed cell, 7 runs (9 atoms, 360 k-points): from 9 s (2 steps) to 16 s (5 steps) on 16 vCPUs (AMD EPYC), summing to 90 s.", "r²SCAN single point with band energies, 3 runs (9 atoms, 100 k-points, bands at 86 k-points): 8 to 11 s each on 4 vCPUs (AMD EPYC), summing to 29 s.", "Together these used 26 vCPU-minutes."]}}